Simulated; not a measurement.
{"formula": "AgZnInSe3", "space_group": "Cm", "property": "lattice thermal conductivity", "of": {"temperature_K": 600}, "method": {"name": "the phonons' Boltzmann equation with three-phonon, four-phonon and isotope scattering, and wave-like tunnelling between branches, on forces from r²SCAN+rVV10", "program": "The DFT code, phono3py 4.13 and FourPhonon 1.3, with our own scripts for the force constants", "known_error": "In our tests near 300 K, some in PBEsol, crystals that were too anharmonic for this method or had imaginary modes came out at 0.3 to 4 times the measured value."}, "notes": ["The crystal is taken as perfectly ordered, and any mixing of its elements on one kind of site, as in a solid solution, would usually lower the conductivity, and greatly if their masses differ widely.", "An element's sites are numbered in the order in which the structure lists them.", "Wavevectors q are in the reciprocal axes of the conventional cell.", "The remaining notes are on the crystal's structure and ground state.", "r²SCAN+rVV10 puts Cu's and Ag's filled d levels too high, so such a compound's gap is typically 0.6 to 1.1 eV too narrow, and can close."], "caution": "Some of these results are doubtful; see the notes after them.", "structure": {"cell": {"a": 13.861, "b": 4.132, "c": 5.985, "beta": 115.6}, "sites": [["Ag", "2a", 0, 0, 0], ["Zn", "2a", 0.3405, 0, 0.3465], ["In", "2a", 0.6696, 0, 0.6629], ["Se", "2a", 0.1792, 0, 0.9424], ["Se", "2a", 0.496, 0, 0.2661], ["Se", "2a", 0.8344, 0, 0.5642]], "relaxed_in": "r²SCAN+rVV10", "starting_structure": "a calculated one, made by putting other elements into a structure from the Materials Project or the Crystallography Open Database and relaxing it with the learned potential PET-OMat"}, "values": {"conductivity_W_per_m_K": null}, "ground_state": {"method": "r²SCAN+rVV10", "program": "dft", "energy_above_hull_meV_per_atom": 18, "magnetic_order": "none"}, "notes_on_the_results": {"notes": ["The conductivity isn't settled, since in displacements as large as thermal motion's at 600 K the cubic forces are 32.3% of the harmonic ones, and we trust force constants of the lattice at rest only up to 30%. The fitted force constants give no imaginary phonon.", "Its phonons' widths are on average 11.8% of their frequencies, where we trust this perturbation theory only up to 8%. Without four-phonon scattering, whose calculated rates are unsure once they are so high, the mean width would be 7.0%. The solution itself came to 0.65 W/(m K), as a mean over directions. That and the figures below may be far off, and count as no values. In our tests, crystals that were too anharmonic mostly came out at 0.4 to 0.9 times their measured conductivities, but CuI at 4 times. The force constants were fitted to the forces in 244 randomly displaced supercells, with Born charges found by perturbation theory with r²SCAN.", "By direction, the solution came to 0.62 W/(m K) along a, 0.78 along b and 0.57 along c.", "The heat capacity is 1.59 MJ/(m³ K). In displacements as large as classical thermal motion's, the cubic forces are 32% of the harmonic ones. The strongest bonds set that figure, which says little of a loosely held atom. Over all the modes, most of which carry little heat, the phonons' widths are on average 11.8% of their frequencies, and would be 7.0% without four-phonon scattering. Four-phonon collisions make 51% of the scattering of those that carry the heat.", "Half of the heat is carried by phonons below 35 cm⁻¹, and nine tenths below 92, in a spectrum that reaches 249. Half is carried by free paths of over 5.0 nm, in modes that hold 1.0% of the heat capacity. Half is carried by phonons that are faster than 1.6 km/s, and half by those that live longer than 3.1 ps. These medians follow whichever modes still carry the heat, so more scattering can raise them.", "By frequency, in steps of 20 cm⁻¹ from zero, the shares of the heat are 33, 22, 20, 10, 6 and 3%, with 5% above 120. By branch, counted from the lowest at each wavevector, the first 6 carry 21, 20, 15, 12, 7 and 8%, and the other 12 together 19%.", "These are the 8 modes with the largest shares of the heat on this mesh of 2,210 wavevectors, each with its number of equivalent wavevectors, its frequency, speed and lifetime, and their joint share: branch 3 at q = (2/13, 0, −1/13), ×2, 18 cm⁻¹, 3.9 km/s, 29 ps, 3.8%; branch 1 at q = (2/13, 0, −1/13), ×2, 8 cm⁻¹, 1.9 km/s, 110 ps, 3.4%; branch 3 at q = (1/5, 0, 0), ×2, 21 cm⁻¹, 3.8 km/s, 18 ps, 2.5%; branch 1 at q = (3/65, 0, 1/13), ×2, 9 cm⁻¹, 1.8 km/s, 79 ps, 2.4%; branch 2 at q = (1/5, 0, 0), ×2, 12 cm⁻¹, 2.2 km/s, 38 ps, 1.7%; branch 1 at q = (0, 1/17, 0), ×2, 6 cm⁻¹, 1.3 km/s, 100 ps, 1.7%; branch 1 at q = (1/5, 0, 0), ×2, 6 cm⁻¹, 1.2 km/s, 110 ps, 1.5%; branch 2 at q = (1/5, 1/17, 0), ×4, 14 cm⁻¹, 1.8 km/s, 27 ps, 1.4%. The modes nearest Γ also stand for the longer waves that the mesh misses, so their shares, and those of the lowest frequencies, depend on the mesh. The four-phonon rates are sampled at random, so the lifetime and share of a mode that is scattered mostly that way can be far off.", "It would be 115% higher without four-phonon scattering, the same with one isotope of each element, and 1% lower by relaxation times, which treat every collision as resisting the flow. The rise without four-phonon scattering is more than those collisions' share suggests, partly since it rests on modes with little other scattering, which are sampled coarsely. Tunnelling between modes gives 27% of it, or 0.17 W/(m K), which is left out of the shares of the heat above. Our own correction for the longest sound waves, which phono3py's mesh samples poorly, gives 9% of the conductivity. In grains of 100 nm, whose walls scatter every phonon, it is 0.56 W/(m K), or 86% as much. Of the heat in those grains, tunnelling aside, half is carried below 43 cm⁻¹ and nine tenths below 99, and the lowest three branches carry 46%. With the bulk crystal's tunnelling, the conductivity within such a grain is 0.51 W/(m K) along a, 0.72 along b and 0.46 along c. Tunnelling isn't calculated again for the mean values without four-phonon scattering, with one isotope of each element and in grains, but is held at 0.17 W/(m K).", "By the fitted force constants, the lowest optical mode at Γ is 28 cm⁻¹, moving the atoms mostly along b, with 48% of its kinetic energy on Ag, 32% on Se (17% on Se2) and 13% on In; and the lowest mode of the waves that double the cell, at q = (1, 0, 1/2), is 22 cm⁻¹, moving the atoms mostly along b, with 65% of its kinetic energy on Ag and 33% on Se (31% on Se2). Under 40 cm⁻¹ the fit can be off by tens of cm⁻¹, and can hide a weak instability.", "At 600 K its phonons are strongly damped. Heat then also shifts their frequencies, which is left out, and can change the value by a third or more.", "A separate calculation of its harmonic spectrum, by frozen waves, found no imaginary mode at its own wavevectors."]}, "run_times": {"this_property": ["Drawing of randomly displaced supercells: 1 s on 4 vCPUs (Intel Xeon).", "r²SCAN+rVV10 single point, 248 runs: from 10 s (18 atoms, 36 k-points) to 43 s (30 atoms, 36 k-points) on 16 vCPUs (AMD EPYC), summing to 88 min.", "r²SCAN DFPT permittivity and Born charges with their ground state (6 atoms, 243 k-points, further k-points of its own for the field's response): 76 s on 16 vCPUs (AMD EPYC).", "phono3py and FourPhonon, phonon Boltzmann transport with three-phonon scattering and randomly sampled four-phonon processes, after a fit of force constants to given forces (6 atoms, 2,210 three-phonon q-points): 6.2 min on 16 vCPUs (AMD EPYC).", "Together these used 25 vCPU-hours."]}}